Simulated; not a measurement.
{"formula": "YGaF6", "space_group": "Fm-3m", "property": "Seebeck coefficient against doping and temperature", "of": {"carriers": "electrons"}, "method": {"name": "Boltzmann equation at a constant relaxation time, on r²SCAN's bands with spin–orbit coupling", "program": "The DFT code and BoltzTraP2 26.3.1", "known_error": "In our only tests with gaps over 1 eV in r²SCAN, on three oxides and TiCoSb, whose gaps reach 2.2 eV, it fell short of all 14 measured coefficients, typically by a third."}, "notes": ["BoltzTraP2 interpolated the bands from 53 k-points that symmetry leaves distinct, and misses further points near the edges by about 1 meV.", "Each mass is that of one parabolic band with as many electrons and the same conductivity or Seebeck coefficient.", "While one sign of carrier conducts, the coefficient depends on how the relaxation time changes with energy, and not on its length. The second set of values has scattering in proportion to the density of states, which in doped crystals missed measurements by more, nearly always falling short, and sometimes had the wrong sign.", "The highest power factor is sought among the dopings of 10¹⁷ to 10²¹ per cm³ that give the coefficient the carriers' own sign, and leave the Fermi level within 0.5 eV of the gap.", "Doping only moves the Fermi level in the static crystal's bands, which is crude at 10²¹ per cm³. Phonon drag and polarons are left out, and whether the crystal can be so doped or so heated isn't calculated.", "The remaining notes are on the crystal's structure and ground state.", "The gap of a halide in r²SCAN is typically 25 to 35% too narrow, by our tests."], "caution": "Some of these results are doubtful; see the notes after them.", "values": {"net_doping_per_cm3": [1e+18, 1e+19, 1e+20, 1e+21], "seebeck_coefficient_microvolt_per_K": {"300 K": [-430, -237, -82, null], "600 K": [-520, -323, -144, null], "900 K": [-573, -376, -188, null]}, "seebeck_coefficient_with_scattering_by_density_of_states_microvolt_per_K": {"300 K": [-381, -193, -55, null], "600 K": [-472, -277, -106, null], "900 K": [-524, -327, -144, null]}, "conductivity_over_relaxation_time_1e18_per_ohm_m_s": {"300 K": [0.046, 0.45, 4.4, null], "600 K": [0.045, 0.45, 4.4, null], "900 K": [0.044, 0.43, 4.3, null]}, "fermi_level_above_the_conduction_band_bottom_eV": {"300 K": [-0.06, 0.0, 0.12, null], "600 K": [-0.18, -0.06, 0.1, null], "900 K": [-0.32, -0.14, 0.07, null]}, "conductivity_mass_in_electron_masses": {"300 K": [0.62, 0.62, 0.64, null], "600 K": [0.63, 0.63, 0.65, null], "900 K": [0.65, 0.65, 0.66, null]}, "seebeck_mass_in_electron_masses": {"300 K": [0.61, 0.61, 0.61, null], "600 K": [0.61, 0.61, 0.62, null], "900 K": [0.62, 0.62, 0.62, null]}, "highest_power_factor_over_relaxation_time_1e10_W_per_m_K2_s": {"300 K": 3.3, "600 K": 9.0, "900 K": 16}, "doping_at_that_power_factor_per_cm3": {"300 K": 4e+19, "600 K": 1e+20, "900 K": 2e+20}, "seebeck_coefficient_at_that_power_factor_microvolt_per_K": {"300 K": -130, "600 K": -136, "900 K": -136}, "gap_of_these_bands_eV": 7.6}, "structure": {"cell": {"a": 8.111}, "sites": [["Y", "4a", 0, 0, 0], ["Ga", "4b", 0.5, 0.5, 0.5], ["F", "24e", 0.2675, 0, 0]], "relaxed_in": "r²SCAN", "starting_structure": "a calculated one from the Alexandria database"}, "ground_state": {"method": "r²SCAN", "program": "dft", "energy_above_hull_meV_per_atom": 43, "magnetic_order": "none"}, "notes_on_the_results": {"notes": ["The bands have a gap of 7.60 eV, against a gap of 7.61 eV without spin–orbit coupling.", "Within 0.3 eV of their bottom, the conduction bands have minima at Γ (one valley).", "A null Seebeck coefficient at one doping is where the Fermi level would lie over 0.5 eV beyond the gap, which wasn't calculated."]}, "run_times": {"this_property": ["r²SCAN+SOC single point with band energies, 2 runs (8 atoms, 4×4×4 k-mesh): 10 s (bands at 2 k-points) and 17 s (bands at 20 k-points) on 4 vCPUs (Intel Xeon).", "r²SCAN+SOC single point with band energies (8 atoms, 4×4×4 k-mesh, bands at 59 k-points): 7 s on 16 vCPUs (Intel Xeon).", "BoltzTraP2, band interpolation and Boltzmann transport (8 atoms, 12 bands, 53 irreducible k-points): 7 s on 4 vCPUs (AMD EPYC).", "BoltzTraP2, band interpolation and search for valleys (8 atoms, 12 bands, 53 irreducible k-points): 3 s on 4 vCPUs (AMD EPYC).", "Together these used 4.3 vCPU-minutes."]}}